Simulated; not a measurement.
{"material": "amorphous Tb₀.₈Mg₀.₂O₁.₄ on GaN", "family": "amorphous insulators on GaN and silicon carbide", "design": {"channel": "GaN", "host": "Tb", "guest": "Mg", "share": 0.2, "nitrogen": 0}, "what": "one periodic stack of amorphous Tb₀.₈Mg₀.₂O₁.₄ and GaN(0001), with two interfaces", "formula": "Ga120Mg9Tb36H18N120O72", "method": "Quenched from the melt with the learned potential PET-MAD, and partly relaxed in r²SCAN (our DFT code) with the channel's inner planes held. The barriers use this stack's line-up, HSE06 edges for the channel, and dielectric-dependent PBE0 edges for the vibrating glass. The channel is two mirrored halves, whose backs are capped with hydrogen and face each other across a gap.", "check_against_measurements": {"summary": "Barriers for holes were compared with 18 photoemission values from three groups, mostly of simple oxides on GaN. A change of insulator within one group's values was 0.63 eV off, against 1.03 eV for predicting no change, but among the metal oxides alone it was hardly better than predicting no change. Barriers for electrons failed the same check (1.6 eV off, no better than no change), and oxynitrides, the interface's own dipole and the other properties are unchecked.", "properties": {"barrier for holes": {"bar": "missed, with an error in a change of 0.63 eV, where 0.5 was allowed and predicting no change gives 1.03", "least_change_taken_as_resolved": "0.65 eV"}}, "failed": {"barrier for electrons": "an error in a change of 1.63 eV, against a bar of 0.50 and 1.60 for predicting no change"}}, "known_limit": "Against 12 measured cases on GaN and SiC, ten of this method's conduction edges were within about 0.8 eV, as often high as low. MgO's was about 3 eV too low, and that of an oxide of Al and Ti 1.5 eV too high. So a change in the barrier for electrons between insulators was no better than predicting none. Where our DFT code holds a lanthanide's 4f shell in the core, it uses pslibrary's PAW files with an added f projector. That projector was set by agreement with VASP, so a repeat in VASP isn't wholly independent.", "caveats": ["The learned potential treated Tb as Y. DFT has Tb with its 4f shell in the core, so the edges leave out any 4f levels.", "By our own rule, a cell is partly crystallised if its cations' strongest Bragg peak is over half a perfect crystal's. Glassy ones have 0.15 to 0.4 of it, and some lie between.", "The hybrid's gaps of these glasses can miss those of real films by about 2 eV either way. Silica's is 9.9 eV against a measured 8.9 (Afanas'ev and Stesmans, 2000), and MgO's barriers on GaN are 2.3 eV for holes and 0.1 for electrons, against a measured 1.2 and 2.8 (Supardan and colleagues, 2019)."], "quench_ps": 13.8, "partly_crystallised": false, "strongest_bragg_peak_of_the_cations": 0.26, "barriers_ev": {"electrons": 1.263, "holes": 1.035}, "r2scan_gap_at_one_k_point_ev": 2.282, "largest_force_left_ev_angstrom": 0.028, "structure_from_learned_potential": {"lattice_angstrom": [[9.567, 5.524, 0.0], [-9.567, 5.524, 0.0], [0.0, 0.0, 46.121]], "sites_fractional": [["Ga", 0.0084, 0.5089, 0.6082], ["Ga", 0.1758, 0.8421, 0.611], ["Ga", 0.0056, 0.0022, 0.6097], ["Ga", 0.1764, 0.3359, 0.608], ["Ga", 0.3389, 0.6729, 0.6091], ["Ga", 0.3425, 0.1688, 0.6093], ["Ga", 0.5108, 0.503, 0.6075], ["Ga", 0.6727, 0.8371, 0.6087], ["Ga", 0.5077, 0.0042, 0.6104], ["Ga", 0.6761, 0.3339, 0.6079], ["Ga", 0.8487, 0.67, 0.6073], ["Ga", 0.8371, 0.1661, 0.6078], ["N", 0.1745, 0.675, 0.5948], ["N", 0.3425, 0.0045, 0.5952], ["N", 0.1745, 0.1687, 0.5953], ["N", 0.3418, 0.5052, 0.5954], ["N", 0.5062, 0.837, 0.5951], ["N", 0.507, 0.3351, 0.5947], ["N", 0.6765, 0.6713, 0.5951], ["N", 0.8394, 0.0011, 0.5946], ["N", 0.6721, 0.1658, 0.594], ["N", 0.84, 0.4998, 0.5935], ["N", 0.0116, 0.8414, 0.5945], ["N", 0.0073, 0.3366, 0.5958], ["Ga", 0.1679, 0.6686, 0.5525], ["Ga", 0.3344, 0.0001, 0.5528], ["Ga", 0.1676, 0.1664, 0.5525], ["Ga", 0.3345, 0.5011, 0.5523], ["Ga", 0.5008, 0.8343, 0.5526], ["Ga", 0.5005, 0.3329, 0.5522], ["Ga", 0.6682, 0.6677, 0.5523], ["Ga", 0.8343, 0.9999, 0.5522], ["Ga", 0.6666, 0.1658, 0.552], ["Ga", 0.834, 0.4996, 0.5517], ["Ga", 0.0025, 0.8351, 0.5524], ["Ga", 0.0007, 0.3339, 0.5525], ["N", 0.0, 0.5, 0.5382], ["N", 0.1667, 0.8333, 0.5382], ["N", 0.0, 0.0, 0.5382], ["N", 0.1667, 0.3333, 0.5382], ["N", 0.3333, 0.6667, 0.5382], ["N", 0.3333, 0.1667, 0.5382], ["N", 0.5, 0.5, 0.5382], ["N", 0.6667, 0.8333, 0.5382], ["N", 0.5, 0.0, 0.5382], ["N", 0.6667, 0.3333, 0.5382], ["N", 0.8333, 0.6667, 0.5382], ["N", 0.8333, 0.1667, 0.5382], ["Ga", 0.0, 0.5, 0.4957], ["Ga", 0.1667, 0.8333, 0.4957], ["Ga", 0.0, 0.0, 0.4957], ["Ga", 0.1667, 0.3333, 0.4957], ["Ga", 0.3333, 0.6667, 0.4957], ["Ga", 0.3333, 0.1667, 0.4957], ["Ga", 0.5, 0.5, 0.4957], ["Ga", 0.6667, 0.8333, 0.4957], ["Ga", 0.5, 0.0, 0.4957], ["Ga", 0.6667, 0.3333, 0.4957], ["Ga", 0.8333, 0.6667, 0.4957], ["Ga", 0.8333, 0.1667, 0.4957], ["N", 0.1667, 0.6667, 0.4818], ["N", 0.3333, 1.0, 0.4818], ["N", 0.1667, 0.1667, 0.4818], ["N", 0.3333, 0.5, 0.4818], ["N", 0.5, 0.8333, 0.4818], ["N", 0.5, 0.3333, 0.4818], ["N", 0.6667, 0.6667, 0.4818], ["N", 0.8333, 1.0, 0.4818], ["N", 0.6667, 0.1667, 0.4818], ["N", 0.8333, 0.5, 0.4818], ["N", 0.0, 0.8333, 0.4818], ["N", 1.0, 0.3333, 0.4818], ["Ga", 0.1667, 0.6667, 0.4394], ["Ga", 0.3333, 1.0, 0.4394], ["Ga", 0.1667, 0.1667, 0.4394], ["Ga", 0.3333, 0.5, 0.4394], ["Ga", 0.5, 0.8333, 0.4394], ["Ga", 0.5, 0.3333, 0.4394], ["Ga", 0.6667, 0.6667, 0.4394], ["Ga", 0.8333, 1.0, 0.4394], ["Ga", 0.6667, 0.1667, 0.4394], ["Ga", 0.8333, 0.5, 0.4394], ["Ga", 0.0, 0.8333, 0.4394], ["Ga", 1.0, 0.3333, 0.4394], ["N", 0.0, 0.5, 0.4255], ["N", 0.1667, 0.8333, 0.4255], ["N", 0.0, 0.0, 0.4255], ["N", 0.1667, 0.3333, 0.4255], ["N", 0.3333, 0.6667, 0.4255], ["N", 0.3333, 0.1667, 0.4255], ["N", 0.5, 0.5, 0.4255], ["N", 0.6667, 0.8333, 0.4255], ["N", 0.5, 0.0, 0.4255], ["N", 0.6667, 0.3333, 0.4255], ["N", 0.8333, 0.6667, 0.4255], ["N", 0.8333, 0.1667, 0.4255], ["Ga", 0.0, 0.5, 0.3831], ["Ga", 0.1667, 0.8333, 0.3831], ["Ga", 0.0, 0.0, 0.3831], ["Ga", 0.1667, 0.3333, 0.3831], ["Ga", 0.3333, 0.6667, 0.3831], ["Ga", 0.3333, 0.1667, 0.3831], ["Ga", 0.5, 0.5, 0.3831], ["Ga", 0.6667, 0.8333, 0.3831], ["Ga", 0.5, 0.0, 0.3831], ["Ga", 0.6667, 0.3333, 0.3831], ["Ga", 0.8333, 0.6667, 0.3831], ["Ga", 0.8333, 0.1667, 0.3831], ["N", 0.1667, 0.6667, 0.3692], ["N", 0.3333, 1.0, 0.3692], ["N", 0.1667, 0.1667, 0.3692], ["N", 0.3333, 0.5, 0.3692], ["N", 0.5, 0.8333, 0.3692], ["N", 0.5, 0.3333, 0.3692], ["N", 0.6667, 0.6667, 0.3692], ["N", 0.8333, 1.0, 0.3692], ["N", 0.6667, 0.1667, 0.3692], ["N", 0.8333, 0.5, 0.3692], ["N", 0.0, 0.8333, 0.3692], ["N", 1.0, 0.3333, 0.3692], ["H", 0.3333, 1.0, 0.3471], ["H", 0.1667, 0.1667, 0.3471], ["H", 0.3333, 0.5, 0.3471], ["H", 0.5, 0.8333, 0.3471], ["H", 0.6667, 0.6667, 0.3471], ["H", 0.6667, 0.1667, 0.3471], ["H", 0.8333, 0.5, 0.3471], ["H", 0.0, 0.8333, 0.3471], ["H", 1.0, 0.3333, 0.3471], ["Ga", 0.9896, 0.4913, 0.9972], ["Ga", 0.1497, 0.8164, 0.9983], ["Ga", 0.995, 0.9946, 0.999], ["Ga", 0.1624, 0.3262, 0.9983], ["Ga", 0.3313, 0.6596, 0.9984], ["Ga", 0.326, 0.157, 0.9969], ["Ga", 0.4935, 0.4885, 0.9972], ["Ga", 0.6617, 0.8219, 0.0006], ["Ga", 0.4967, 0.994, 0.0077], ["Ga", 0.6562, 0.3202, 0.9992], ["Ga", 0.8264, 0.6599, 0.0077], ["Ga", 0.8259, 0.1543, 0.9972], ["N", 0.16, 0.656, 0.0125], ["N", 0.3237, 0.9879, 0.0121], ["N", 0.1634, 0.1599, 0.0131], ["N", 0.3307, 0.4932, 0.0131], ["N", 0.4961, 0.8262, 0.0142], ["N", 0.4913, 0.3221, 0.013], ["N", 0.657, 0.6535, 0.015], ["N", 0.8274, 0.9917, 0.0138], ["N", 0.6647, 0.1599, 0.0148], ["N", 0.8249, 0.4904, 0.0133], ["N", 0.9933, 0.8281, 0.0148], ["N", 0.9919, 0.3252, 0.0119], ["Ga", 0.166, 0.6648, 0.0552], ["Ga", 0.3303, 0.9993, 0.0563], ["Ga", 0.1668, 0.1666, 0.0555], ["Ga", 0.3331, 0.4986, 0.0554], ["Ga", 0.4993, 0.8305, 0.0571], ["Ga", 0.4985, 0.3322, 0.0554], ["Ga", 0.6636, 0.6646, 0.0573], ["Ga", 0.8332, 0.9999, 0.0558], ["Ga", 0.6689, 0.1676, 0.0571], ["Ga", 0.8331, 0.4971, 0.0567], ["Ga", 0.0009, 0.8349, 0.0571], ["Ga", 0.9994, 0.3322, 0.0549], ["N", 0.0, 0.5, 0.0702], ["N", 0.1667, 0.8333, 0.0702], ["N", 0.0, 0.0, 0.0702], ["N", 0.1667, 0.3333, 0.0702], ["N", 0.3333, 0.6667, 0.0702], ["N", 0.3333, 0.1667, 0.0702], ["N", 0.5, 0.5, 0.0702], ["N", 0.6667, 0.8333, 0.0702], ["N", 0.5, 0.0, 0.0702], ["N", 0.6667, 0.3333, 0.0702], ["N", 0.8333, 0.6667, 0.0702], ["N", 0.8333, 0.1667, 0.0702], ["Ga", 0.0, 0.5, 0.1126], ["Ga", 0.1667, 0.8333, 0.1126], ["Ga", 0.0, 0.0, 0.1126], ["Ga", 0.1667, 0.3333, 0.1126], ["Ga", 0.3333, 0.6667, 0.1126], ["Ga", 0.3333, 0.1667, 0.1126], ["Ga", 0.5, 0.5, 0.1126], ["Ga", 0.6667, 0.8333, 0.1126], ["Ga", 0.5, 0.0, 0.1126], ["Ga", 0.6667, 0.3333, 0.1126], ["Ga", 0.8333, 0.6667, 0.1126], ["Ga", 0.8333, 0.1667, 0.1126], ["N", 0.1667, 0.6667, 0.1265], ["N", 0.3333, 1.0, 0.1265], ["N", 0.1667, 0.1667, 0.1265], ["N", 0.3333, 0.5, 0.1265], ["N", 0.5, 0.8333, 0.1265], ["N", 0.5, 0.3333, 0.1265], ["N", 0.6667, 0.6667, 0.1265], ["N", 0.8333, 1.0, 0.1265], ["N", 0.6667, 0.1667, 0.1265], ["N", 0.8333, 0.5, 0.1265], ["N", 0.0, 0.8333, 0.1265], ["N", 1.0, 0.3333, 0.1265], ["Ga", 0.1667, 0.6667, 0.1689], ["Ga", 0.3333, 1.0, 0.1689], ["Ga", 0.1667, 0.1667, 0.1689], ["Ga", 0.3333, 0.5, 0.1689], ["Ga", 0.5, 0.8333, 0.1689], ["Ga", 0.5, 0.3333, 0.1689], ["Ga", 0.6667, 0.6667, 0.1689], ["Ga", 0.8333, 1.0, 0.1689], ["Ga", 0.6667, 0.1667, 0.1689], ["Ga", 0.8333, 0.5, 0.1689], ["Ga", 0.0, 0.8333, 0.1689], ["Ga", 1.0, 0.3333, 0.1689], ["N", 0.0, 0.5, 0.1828], ["N", 0.1667, 0.8333, 0.1828], ["N", 0.0, 0.0, 0.1828], ["N", 0.1667, 0.3333, 0.1828], ["N", 0.3333, 0.6667, 0.1828], ["N", 0.3333, 0.1667, 0.1828], ["N", 0.5, 0.5, 0.1828], ["N", 0.6667, 0.8333, 0.1828], ["N", 0.5, 0.0, 0.1828], ["N", 0.6667, 0.3333, 0.1828], ["N", 0.8333, 0.6667, 0.1828], ["N", 0.8333, 0.1667, 0.1828], ["Ga", 0.0, 0.5, 0.2252], ["Ga", 0.1667, 0.8333, 0.2252], ["Ga", 0.0, 0.0, 0.2252], ["Ga", 0.1667, 0.3333, 0.2252], ["Ga", 0.3333, 0.6667, 0.2252], ["Ga", 0.3333, 0.1667, 0.2252], ["Ga", 0.5, 0.5, 0.2252], ["Ga", 0.6667, 0.8333, 0.2252], ["Ga", 0.5, 0.0, 0.2252], ["Ga", 0.6667, 0.3333, 0.2252], ["Ga", 0.8333, 0.6667, 0.2252], ["Ga", 0.8333, 0.1667, 0.2252], ["N", 0.1667, 0.6667, 0.2391], ["N", 0.3333, 1.0, 0.2391], ["N", 0.1667, 0.1667, 0.2391], ["N", 0.3333, 0.5, 0.2391], ["N", 0.5, 0.8333, 0.2391], ["N", 0.5, 0.3333, 0.2391], ["N", 0.6667, 0.6667, 0.2391], ["N", 0.8333, 1.0, 0.2391], ["N", 0.6667, 0.1667, 0.2391], ["N", 0.8333, 0.5, 0.2391], ["N", 0.0, 0.8333, 0.2391], ["N", 1.0, 0.3333, 0.2391], ["H", 0.3333, 1.0, 0.2612], ["H", 0.1667, 0.1667, 0.2612], ["H", 0.3333, 0.5, 0.2612], ["H", 0.5, 0.8333, 0.2612], ["H", 0.6667, 0.6667, 0.2612], ["H", 0.6667, 0.1667, 0.2612], ["H", 0.8333, 0.5, 0.2612], ["H", 0.0, 0.8333, 0.2612], ["H", 1.0, 0.3333, 0.2612], ["O", 0.3493, 0.6816, 0.6497], ["Tb", 0.969, 0.9256, 0.8718], ["O", 0.4151, 0.772, 0.8549], ["O", 0.191, 0.338, 0.6494], ["O", 0.854, 0.7589, 0.9031], ["O", 0.7222, 0.1939, 0.8845], ["O", 0.5265, 0.6818, 0.7015], ["Tb", 0.9276, 0.2118, 0.8703], ["O", 0.8838, 0.42, 0.7485], ["Tb", 0.1798, 0.1567, 0.6764], ["O", 0.691, 0.0374, 0.7054], ["O", 0.9543, 0.0741, 0.9025], ["Tb", 0.2698, 0.9219, 0.9305], ["O", 0.4812, 0.5548, 0.8222], ["O", 0.163, 0.3274, 0.9585], ["O", 0.8425, 0.8325, 0.7044], ["O", 0.1013, 0.8475, 0.7704], ["Tb", 0.1571, 0.5029, 0.9356], ["O", 0.0054, 0.0178, 0.6499], ["Tb", 0.3281, 0.4141, 0.8648], ["Tb", 0.3825, 0.2039, 0.7409], ["O", 0.7526, 0.9922, 0.8531], ["Tb", 0.0841, 0.6277, 0.7637], ["Mg", 0.5988, 0.6796, 0.7904], ["O", 0.3484, 0.7873, 0.7621], ["Tb", 0.0049, 0.5153, 0.8327], ["Tb", 0.5471, 0.9779, 0.8792], ["O", 0.705, 0.1307, 0.7673], ["Tb", 0.7982, 0.9471, 0.9348], ["O", 0.347, 0.6624, 0.9592], ["O", 0.5643, 0.3923, 0.7673], ["Mg", 0.6645, 0.237, 0.847], ["O", 0.1501, 0.4751, 0.777], ["O", 0.9904, 0.9986, 0.9598], ["O", 0.7589, 0.7107, 0.768], ["O", 0.5497, 0.5638, 0.8828], ["O", 0.095, 0.1819, 0.8532], ["O", 0.6966, 0.5118, 0.7015], ["O", 0.6762, 0.3138, 0.6471], ["O", 0.186, 0.7118, 0.9101], ["Tb", 0.5392, 0.3343, 0.6748], ["Tb", 0.1434, 0.1462, 0.8101], ["Mg", 0.6804, 0.1662, 0.6715], ["O", 0.6542, 0.7821, 0.9625], ["Tb", 0.3347, 0.6375, 0.8059], ["O", 0.9949, 0.3634, 0.9051], ["Tb", 0.0078, 0.3441, 0.6686], ["O", 0.2117, 0.5272, 0.7064], ["Mg", 0.5032, 0.3934, 0.81], ["O", 0.928, 1.0, 0.7961], ["O", 0.7342, 0.4489, 0.9118], ["O", 0.519, 0.0062, 0.6508], ["O", 0.3512, 0.2622, 0.8331], ["O", 0.2287, 0.2273, 0.766], ["Tb", 0.8549, 0.2174, 0.7322], ["Tb", 0.3028, 0.9275, 0.8032], ["O", 0.4435, 0.0708, 0.9038], ["O", 0.8374, 0.3233, 0.6949], ["Tb", 0.5117, 0.3183, 0.9304], ["Tb", 0.0264, 0.8649, 0.7277], ["O", 0.4349, 0.5819, 0.7592], ["Tb", 0.7566, 0.0336, 0.8062], ["O", 0.5282, 0.5039, 0.6486], ["Tb", 0.8373, 0.9985, 0.6793], ["O", 0.5775, 0.8257, 0.8055], ["O", 0.0404, 0.5265, 0.6478], ["O", 0.6744, 0.8382, 0.6498], ["O", 0.213, 0.0307, 0.7087], ["Mg", 0.5119, 0.842, 0.6709], ["O", 0.3158, 0.1343, 0.9566], ["Tb", 0.6059, 0.755, 0.855], ["O", 0.957, 0.5975, 0.8696], ["Tb", 0.3209, 0.105, 0.8671], ["O", 0.1455, 0.961, 0.8305], ["O", 0.6082, 0.8443, 0.9042], ["O", 0.6628, 0.3976, 0.831], ["Tb", 0.612, 0.5838, 0.7353], ["O", 0.8369, 0.2742, 0.8244], ["O", 0.2057, 0.8644, 0.6506], ["Mg", 0.8571, 0.492, 0.7111], ["O", 0.8793, 0.6719, 0.6457], ["O", 0.3362, 0.2694, 0.8984], ["O", 0.7944, 0.1242, 0.9578], ["O", 0.9628, 0.4853, 0.957], ["O", 0.1873, 0.4948, 0.8453], ["Tb", 0.7295, 0.6807, 0.6691], ["O", 0.9097, 0.5704, 0.7962], ["Tb", 0.507, 0.993, 0.7381], ["Tb", 0.1706, 0.6954, 0.6776], ["O", 0.3779, 0.8441, 0.701], ["O", 0.1818, 0.705, 0.8114], ["O", 0.4745, 0.0644, 0.8407], ["Tb", 0.1475, 0.1577, 0.9304], ["O", 0.3518, 0.1689, 0.6506], ["Tb", 0.7384, 0.3571, 0.7848], ["O", 0.017, 0.1946, 0.7047], ["O", 0.5026, 0.4746, 0.9575], ["O", 0.1014, 0.7919, 0.9601], ["O", 0.0296, 0.6758, 0.7159], ["O", 0.4206, 0.0764, 0.7692], ["Tb", 0.9611, 0.651, 0.9196], ["O", 0.507, 0.1582, 0.7046], ["O", 0.6346, 0.2757, 0.9611], ["O", 0.8373, 0.1613, 0.6484], ["O", 0.3065, 0.5347, 0.9019], ["O", 0.8034, 0.7498, 0.8416], ["Mg", 0.3635, 0.0079, 0.6746], ["Tb", 0.2303, 0.3981, 0.7442], ["Tb", 0.3653, 0.5191, 0.6736], ["O", 0.1522, 0.9728, 0.8998], ["Tb", 0.9252, 0.7876, 0.8011], ["O", 0.366, 0.3532, 0.7058], ["Tb", 0.7379, 0.5545, 0.8693], ["Mg", 0.2508, 0.6452, 0.877], ["Tb", 0.5018, 0.6416, 0.9285], ["Tb", 0.7987, 0.2943, 0.9291], ["Mg", 0.3836, 0.6947, 0.7282]]}, "structure_after_r2scan": {"lattice_angstrom": [[9.567, 5.524, 0.0], [-9.567, 5.524, 0.0], [0.0, 0.0, 46.121]], "sites_fractional": [["Ga", 0.0083, 0.5105, 0.6075], ["Ga", 0.176, 0.8456, 0.6101], ["Ga", 0.0035, 0.0032, 0.6101], ["Ga", 0.1748, 0.3379, 0.608], ["Ga", 0.3373, 0.6761, 0.6087], ["Ga", 0.3414, 0.1709, 0.6093], ["Ga", 0.51, 0.5056, 0.6074], ["Ga", 0.6714, 0.84, 0.6085], ["Ga", 0.5073, 0.0072, 0.6103], ["Ga", 0.675, 0.3361, 0.6079], ["Ga", 0.8512, 0.672, 0.6069], ["Ga", 0.8364, 0.1686, 0.6081], ["N", 0.1736, 0.6776, 0.5942], ["N", 0.3432, 0.0079, 0.5948], ["N", 0.1727, 0.1699, 0.5955], ["N", 0.3411, 0.5077, 0.5953], ["N", 0.5056, 0.8397, 0.5949], ["N", 0.5061, 0.3376, 0.5946], ["N", 0.6778, 0.674, 0.5953], ["N", 0.8389, 0.0039, 0.5946], ["N", 0.672, 0.1686, 0.594], ["N", 0.8395, 0.5013, 0.5933], ["N", 0.0115, 0.8444, 0.5942], ["N", 0.0064, 0.3381, 0.5954], ["Ga", 0.1678, 0.6689, 0.5522], ["Ga", 0.3348, 0.0008, 0.5527], ["Ga", 0.1673, 0.1663, 0.5527], ["Ga", 0.3343, 0.5014, 0.5524], ["Ga", 0.5007, 0.8348, 0.5525], ["Ga", 0.5004, 0.3332, 0.5522], ["Ga", 0.6686, 0.6682, 0.5524], ["Ga", 0.8344, 0.0005, 0.5524], ["Ga", 0.6667, 0.1661, 0.5522], ["Ga", 0.8338, 0.4997, 0.5516], ["Ga", 0.0025, 0.8357, 0.5522], ["Ga", 0.0005, 0.3338, 0.5525], ["N", 0.0, 0.5, 0.5382], ["N", 0.1667, 0.8333, 0.5382], ["N", 0.0, 0.0, 0.5382], ["N", 0.1667, 0.3333, 0.5382], ["N", 0.3333, 0.6667, 0.5382], ["N", 0.3333, 0.1667, 0.5382], ["N", 0.5, 0.5, 0.5382], ["N", 0.6667, 0.8333, 0.5382], ["N", 0.5, 0.0, 0.5382], ["N", 0.6667, 0.3333, 0.5382], ["N", 0.8333, 0.6667, 0.5382], ["N", 0.8333, 0.1667, 0.5382], ["Ga", 0.0, 0.5, 0.4957], ["Ga", 0.1667, 0.8333, 0.4957], ["Ga", 0.0, 0.0, 0.4957], ["Ga", 0.1667, 0.3333, 0.4957], ["Ga", 0.3333, 0.6667, 0.4957], ["Ga", 0.3333, 0.1667, 0.4957], ["Ga", 0.5, 0.5, 0.4957], ["Ga", 0.6667, 0.8333, 0.4957], ["Ga", 0.5, 0.0, 0.4957], ["Ga", 0.6667, 0.3333, 0.4957], ["Ga", 0.8333, 0.6667, 0.4957], ["Ga", 0.8333, 0.1667, 0.4957], ["N", 0.1667, 0.6667, 0.4818], ["N", 0.3333, 1.0, 0.4818], ["N", 0.1667, 0.1667, 0.4818], ["N", 0.3333, 0.5, 0.4818], ["N", 0.5, 0.8333, 0.4818], ["N", 0.5, 0.3333, 0.4818], ["N", 0.6667, 0.6667, 0.4818], ["N", 0.8333, 1.0, 0.4818], ["N", 0.6667, 0.1667, 0.4818], ["N", 0.8333, 0.5, 0.4818], ["N", 0.0, 0.8333, 0.4818], ["N", 1.0, 0.3333, 0.4818], ["Ga", 0.1667, 0.6667, 0.4394], ["Ga", 0.3333, 1.0, 0.4394], ["Ga", 0.1667, 0.1667, 0.4394], ["Ga", 0.3333, 0.5, 0.4394], ["Ga", 0.5, 0.8333, 0.4394], ["Ga", 0.5, 0.3333, 0.4394], ["Ga", 0.6667, 0.6667, 0.4394], ["Ga", 0.8333, 1.0, 0.4394], ["Ga", 0.6667, 0.1667, 0.4394], ["Ga", 0.8333, 0.5, 0.4394], ["Ga", 0.0, 0.8333, 0.4394], ["Ga", 1.0, 0.3333, 0.4394], ["N", 0.0, 0.5, 0.4255], ["N", 0.1667, 0.8333, 0.4255], ["N", 0.0, 0.0, 0.4255], ["N", 0.1667, 0.3333, 0.4255], ["N", 0.3333, 0.6667, 0.4255], ["N", 0.3333, 0.1667, 0.4255], ["N", 0.5, 0.5, 0.4255], ["N", 0.6667, 0.8333, 0.4255], ["N", 0.5, 0.0, 0.4255], ["N", 0.6667, 0.3333, 0.4255], ["N", 0.8333, 0.6667, 0.4255], ["N", 0.8333, 0.1667, 0.4255], ["Ga", 0.0, 0.5, 0.3831], ["Ga", 0.1667, 0.8333, 0.3831], ["Ga", 0.0, 0.0, 0.3831], ["Ga", 0.1667, 0.3333, 0.3831], ["Ga", 0.3333, 0.6667, 0.3831], ["Ga", 0.3333, 0.1667, 0.3831], ["Ga", 0.5, 0.5, 0.3831], ["Ga", 0.6667, 0.8333, 0.3831], ["Ga", 0.5, 0.0, 0.3831], ["Ga", 0.6667, 0.3333, 0.3831], ["Ga", 0.8333, 0.6667, 0.3831], ["Ga", 0.8333, 0.1667, 0.3831], ["N", 0.1667, 0.6667, 0.3692], ["N", 0.3333, 1.0, 0.3692], ["N", 0.1667, 0.1667, 0.3692], ["N", 0.3333, 0.5, 0.3692], ["N", 0.5, 0.8333, 0.3692], ["N", 0.5, 0.3333, 0.3692], ["N", 0.6667, 0.6667, 0.3692], ["N", 0.8333, 1.0, 0.3692], ["N", 0.6667, 0.1667, 0.3692], ["N", 0.8333, 0.5, 0.3692], ["N", 0.0, 0.8333, 0.3692], ["N", 1.0, 0.3333, 0.3692], ["H", 0.3333, 1.0, 0.3471], ["H", 0.1667, 0.1667, 0.3471], ["H", 0.3333, 0.5, 0.3471], ["H", 0.5, 0.8333, 0.3471], ["H", 0.6667, 0.6667, 0.3471], ["H", 0.6667, 0.1667, 0.3471], ["H", 0.8333, 0.5, 0.3471], ["H", 0.0, 0.8333, 0.3471], ["H", 1.0, 0.3333, 0.3471], ["Ga", 0.9866, 0.4939, 0.9978], ["Ga", 0.148, 0.8195, 0.9985], ["Ga", 0.9942, 0.9985, 0.9987], ["Ga", 0.161, 0.3319, 0.9985], ["Ga", 0.3307, 0.6644, 0.9987], ["Ga", 0.3247, 0.1621, 0.997], ["Ga", 0.4925, 0.4928, 0.9974], ["Ga", 0.661, 0.8254, 0.0006], ["Ga", 0.4966, 0.9976, 0.007], ["Ga", 0.654, 0.323, 0.9993], ["Ga", 0.8264, 0.6637, 0.0072], ["Ga", 0.825, 0.1577, 0.997], ["N", 0.1582, 0.6589, 0.0127], ["N", 0.3233, 0.9917, 0.0118], ["N", 0.1621, 0.1646, 0.0131], ["N", 0.33, 0.4977, 0.0132], ["N", 0.4957, 0.83, 0.0144], ["N", 0.4899, 0.3259, 0.0133], ["N", 0.6568, 0.6569, 0.0149], ["N", 0.8267, 0.995, 0.0137], ["N", 0.664, 0.1632, 0.0148], ["N", 0.8225, 0.4932, 0.0137], ["N", 0.9924, 0.8322, 0.015], ["N", 0.9902, 0.3284, 0.0123], ["Ga", 0.1656, 0.6651, 0.0552], ["Ga", 0.3303, 0.9996, 0.056], ["Ga", 0.1664, 0.1672, 0.0553], ["Ga", 0.3329, 0.4992, 0.0553], ["Ga", 0.4993, 0.8313, 0.0569], ["Ga", 0.4982, 0.3327, 0.0553], ["Ga", 0.6635, 0.6648, 0.0571], ["Ga", 0.8332, 0.0003, 0.0556], ["Ga", 0.6689, 0.1678, 0.0568], ["Ga", 0.8325, 0.4976, 0.0566], ["Ga", 0.0004, 0.8353, 0.0571], ["Ga", 0.9989, 0.3324, 0.0549], ["N", 0.0, 0.5, 0.0702], ["N", 0.1667, 0.8333, 0.0702], ["N", 0.0, 0.0, 0.0702], ["N", 0.1667, 0.3333, 0.0702], ["N", 0.3333, 0.6667, 0.0702], ["N", 0.3333, 0.1667, 0.0702], ["N", 0.5, 0.5, 0.0702], ["N", 0.6667, 0.8333, 0.0702], ["N", 0.5, 0.0, 0.0702], ["N", 0.6667, 0.3333, 0.0702], ["N", 0.8333, 0.6667, 0.0702], ["N", 0.8333, 0.1667, 0.0702], ["Ga", 0.0, 0.5, 0.1126], ["Ga", 0.1667, 0.8333, 0.1126], ["Ga", 0.0, 0.0, 0.1126], ["Ga", 0.1667, 0.3333, 0.1126], ["Ga", 0.3333, 0.6667, 0.1126], ["Ga", 0.3333, 0.1667, 0.1126], ["Ga", 0.5, 0.5, 0.1126], ["Ga", 0.6667, 0.8333, 0.1126], ["Ga", 0.5, 0.0, 0.1126], ["Ga", 0.6667, 0.3333, 0.1126], ["Ga", 0.8333, 0.6667, 0.1126], ["Ga", 0.8333, 0.1667, 0.1126], ["N", 0.1667, 0.6667, 0.1265], ["N", 0.3333, 1.0, 0.1265], ["N", 0.1667, 0.1667, 0.1265], ["N", 0.3333, 0.5, 0.1265], ["N", 0.5, 0.8333, 0.1265], ["N", 0.5, 0.3333, 0.1265], ["N", 0.6667, 0.6667, 0.1265], ["N", 0.8333, 1.0, 0.1265], ["N", 0.6667, 0.1667, 0.1265], ["N", 0.8333, 0.5, 0.1265], ["N", 0.0, 0.8333, 0.1265], ["N", 1.0, 0.3333, 0.1265], ["Ga", 0.1667, 0.6667, 0.1689], ["Ga", 0.3333, 1.0, 0.1689], ["Ga", 0.1667, 0.1667, 0.1689], ["Ga", 0.3333, 0.5, 0.1689], ["Ga", 0.5, 0.8333, 0.1689], ["Ga", 0.5, 0.3333, 0.1689], ["Ga", 0.6667, 0.6667, 0.1689], ["Ga", 0.8333, 1.0, 0.1689], ["Ga", 0.6667, 0.1667, 0.1689], ["Ga", 0.8333, 0.5, 0.1689], ["Ga", 0.0, 0.8333, 0.1689], ["Ga", 1.0, 0.3333, 0.1689], ["N", 0.0, 0.5, 0.1828], ["N", 0.1667, 0.8333, 0.1828], ["N", 0.0, 0.0, 0.1828], ["N", 0.1667, 0.3333, 0.1828], ["N", 0.3333, 0.6667, 0.1828], ["N", 0.3333, 0.1667, 0.1828], ["N", 0.5, 0.5, 0.1828], ["N", 0.6667, 0.8333, 0.1828], ["N", 0.5, 0.0, 0.1828], ["N", 0.6667, 0.3333, 0.1828], ["N", 0.8333, 0.6667, 0.1828], ["N", 0.8333, 0.1667, 0.1828], ["Ga", 0.0, 0.5, 0.2252], ["Ga", 0.1667, 0.8333, 0.2252], ["Ga", 0.0, 0.0, 0.2252], ["Ga", 0.1667, 0.3333, 0.2252], ["Ga", 0.3333, 0.6667, 0.2252], ["Ga", 0.3333, 0.1667, 0.2252], ["Ga", 0.5, 0.5, 0.2252], ["Ga", 0.6667, 0.8333, 0.2252], ["Ga", 0.5, 0.0, 0.2252], ["Ga", 0.6667, 0.3333, 0.2252], ["Ga", 0.8333, 0.6667, 0.2252], ["Ga", 0.8333, 0.1667, 0.2252], ["N", 0.1667, 0.6667, 0.2391], ["N", 0.3333, 1.0, 0.2391], ["N", 0.1667, 0.1667, 0.2391], ["N", 0.3333, 0.5, 0.2391], ["N", 0.5, 0.8333, 0.2391], ["N", 0.5, 0.3333, 0.2391], ["N", 0.6667, 0.6667, 0.2391], ["N", 0.8333, 1.0, 0.2391], ["N", 0.6667, 0.1667, 0.2391], ["N", 0.8333, 0.5, 0.2391], ["N", 0.0, 0.8333, 0.2391], ["N", 1.0, 0.3333, 0.2391], ["H", 0.3333, 1.0, 0.2612], ["H", 0.1667, 0.1667, 0.2612], ["H", 0.3333, 0.5, 0.2612], ["H", 0.5, 0.8333, 0.2612], ["H", 0.6667, 0.6667, 0.2612], ["H", 0.6667, 0.1667, 0.2612], ["H", 0.8333, 0.5, 0.2612], ["H", 0.0, 0.8333, 0.2612], ["H", 1.0, 0.3333, 0.2612], ["O", 0.3426, 0.6895, 0.6489], ["Tb", 0.9636, 0.9417, 0.8718], ["O", 0.4031, 0.7859, 0.8545], ["O", 0.1866, 0.3425, 0.6489], ["O", 0.8445, 0.7812, 0.9055], ["O", 0.7156, 0.2107, 0.8848], ["O", 0.5162, 0.7023, 0.7005], ["Tb", 0.9234, 0.2301, 0.8697], ["O", 0.877, 0.4308, 0.749], ["Tb", 0.1747, 0.1614, 0.6764], ["O", 0.6868, 0.0492, 0.7062], ["O", 0.9503, 0.093, 0.9023], ["Tb", 0.2629, 0.9362, 0.9312], ["O", 0.4708, 0.5668, 0.8226], ["O", 0.1583, 0.3422, 0.959], ["O", 0.8219, 0.8255, 0.7062], ["O", 0.0955, 0.8634, 0.7714], ["Tb", 0.152, 0.5202, 0.9362], ["O", 0.9954, 0.0139, 0.6504], ["Tb", 0.3176, 0.4262, 0.8643], ["Tb", 0.3859, 0.227, 0.7417], ["O", 0.7422, 0.0077, 0.8538], ["Tb", 0.0755, 0.6398, 0.7642], ["Mg", 0.5843, 0.6874, 0.7897], ["O", 0.3351, 0.7972, 0.762], ["Tb", 0.992, 0.5308, 0.8338], ["Tb", 0.5402, 0.992, 0.8799], ["O", 0.6965, 0.1426, 0.7673], ["Tb", 0.7954, 0.949, 0.9339], ["O", 0.3459, 0.6776, 0.9596], ["O", 0.5592, 0.4091, 0.7686], ["Mg", 0.6563, 0.2508, 0.8473], ["O", 0.1452, 0.4878, 0.777], ["O", 0.9903, 0.0081, 0.9596], ["O", 0.7536, 0.7341, 0.7691], ["O", 0.5406, 0.5764, 0.8832], ["O", 0.0932, 0.1983, 0.8535], ["O", 0.6902, 0.5227, 0.7015], ["O", 0.6735, 0.3212, 0.647], ["O", 0.1806, 0.7261, 0.9108], ["Tb", 0.5348, 0.3412, 0.6752], ["Tb", 0.1375, 0.1592, 0.8097], ["Mg", 0.6778, 0.1742, 0.6717], ["O", 0.6516, 0.7861, 0.9627], ["Tb", 0.3247, 0.6526, 0.8066], ["O", 0.9904, 0.3853, 0.9043], ["Tb", 0.005, 0.3512, 0.6696], ["O", 0.2009, 0.5332, 0.7053], ["Mg", 0.5004, 0.4097, 0.811], ["O", 0.9194, 0.0142, 0.7973], ["O", 0.7313, 0.4658, 0.9133], ["O", 0.5176, 0.0136, 0.6507], ["O", 0.3462, 0.2749, 0.8326], ["O", 0.2197, 0.2364, 0.7651], ["Tb", 0.8525, 0.228, 0.7331], ["Tb", 0.2951, 0.9412, 0.8036], ["O", 0.4386, 0.0899, 0.9045], ["O", 0.8328, 0.3342, 0.6956], ["Tb", 0.5058, 0.3241, 0.9301], ["Tb", 0.023, 0.8811, 0.7289], ["O", 0.4326, 0.5998, 0.7575], ["Tb", 0.7466, 0.0461, 0.8065], ["O", 0.5268, 0.5121, 0.6483], ["Tb", 0.8271, 0.0007, 0.6805], ["O", 0.5683, 0.8369, 0.8055], ["O", 0.0391, 0.5304, 0.6468], ["O", 0.6695, 0.8421, 0.6494], ["O", 0.2103, 0.0385, 0.7087], ["Mg", 0.5026, 0.8463, 0.6708], ["O", 0.3107, 0.1452, 0.9569], ["Tb", 0.5963, 0.7688, 0.8552], ["O", 0.9527, 0.625, 0.8704], ["Tb", 0.3135, 0.1186, 0.867], ["O", 0.137, 0.975, 0.8311], ["O", 0.599, 0.8545, 0.9043], ["O", 0.6587, 0.415, 0.8326], ["Tb", 0.6236, 0.628, 0.7325], ["O", 0.8266, 0.2874, 0.8246], ["O", 0.2041, 0.8747, 0.6494], ["Mg", 0.8487, 0.5017, 0.7122], ["O", 0.8875, 0.6766, 0.6453], ["O", 0.3296, 0.2828, 0.8983], ["O", 0.7942, 0.1315, 0.9578], ["O", 0.9541, 0.4915, 0.9581], ["O", 0.1748, 0.5078, 0.8456], ["Tb", 0.7332, 0.6872, 0.6669], ["O", 0.8986, 0.583, 0.7961], ["Tb", 0.4989, 0.0042, 0.7382], ["Tb", 0.1561, 0.7032, 0.6769], ["O", 0.3667, 0.8537, 0.7002], ["O", 0.1675, 0.7167, 0.8116], ["O", 0.4687, 0.0792, 0.8409], ["Tb", 0.1431, 0.1744, 0.9303], ["O", 0.3488, 0.175, 0.6502], ["Tb", 0.7285, 0.3664, 0.7848], ["O", 0.0082, 0.1941, 0.7046], ["O", 0.4953, 0.4797, 0.9578], ["O", 0.0926, 0.7974, 0.9608], ["O", 0.0204, 0.6888, 0.7164], ["O", 0.416, 0.0913, 0.7696], ["Tb", 0.9527, 0.6662, 0.9203], ["O", 0.5025, 0.167, 0.705], ["O", 0.6258, 0.2767, 0.9615], ["O", 0.8346, 0.1669, 0.6487], ["O", 0.298, 0.5472, 0.902], ["O", 0.7959, 0.7646, 0.8431], ["Mg", 0.3601, 0.014, 0.6747], ["Tb", 0.2301, 0.4144, 0.7443], ["Tb", 0.3606, 0.5276, 0.673], ["O", 0.145, 0.9849, 0.9003], ["Tb", 0.9165, 0.8001, 0.8022], ["O", 0.3583, 0.3618, 0.7045], ["Tb", 0.7286, 0.5681, 0.8704], ["Mg", 0.2415, 0.6585, 0.8774], ["Tb", 0.4956, 0.649, 0.9283], ["Tb", 0.7943, 0.303, 0.9296], ["Mg", 0.3695, 0.7066, 0.7273]]}, "definitions": "The barrier for holes is the channel's valence edge less the insulator's, and that for electrons is the insulator's conduction edge less the channel's. By our own rule, the glass's valence edge passes over one filled level for every 20 anions, which in oxides usually puts it 0.2 to 0.7 eV under the highest, and with nitrogen can put it further. Its conduction edge passes over up to as many empty levels that are spread over fewer than ten atoms.", "run_times": ["r²SCAN and HSE06 on the channel's crystal in our DFT code (4 atoms): 11 s on 16 vCPUs (Intel Xeon).", "melt, quench and vibrations of the glass with PET-MAD, 6 runs (96 atoms): 1,300 to 1,656 s each on 4 vCPUs (AMD EPYC).", "r²SCAN relaxation of the glass in our DFT code, 6 runs (96 atoms): 92 to 637 s each on 16 vCPUs (AMD EPYC, Intel Xeon).", "levels of the glass in our DFT code, once with HSE06 and twice with dielectric-dependent PBE0, 6 runs (96 atoms): 209 to 349 s each on 16 vCPUs (AMD EPYC, Intel Xeon).", "melt and quench of the insulator on the channel with PET-MAD, 10 runs (285 atoms): 995 to 2,160 s each on 16 vCPUs (AMD EPYC, Intel Xeon).", "r²SCAN relaxation of the stack in our DFT code, 10 runs (375 atoms): 331 to 1,245 s each on 16 vCPUs (AMD EPYC, Intel Xeon)."]}